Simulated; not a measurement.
{"formula": "AgPdAuO4", "space_group": "Imma", "property": "Bader charges", "method": {"name": "r²SCAN, with Bader's analysis of the density", "program": "our DFT code", "known_error": "In our tests on over 100 crystals, our DFT code's and VASP's mean charges of an element differed by 0.01 e in the median, and by about 0.3 e at most, in perchlorates, where our DFT code's match a calculation with all the electrons."}, "notes": ["Sites are numbered by element in the order of the structure's list, and are given only where an element's atoms differ by 0.05 e or more.", "A Bader charge is not an oxidation state: in a salt it's usually smaller, and in an alloy it also counts how the atoms share the space.", "Our own script averages the atoms' charges, and gives any maximum of the density on a bond between two like atoms of a non-metal or metalloid to those atoms.", "The values leave out spin–orbit coupling.", "The remaining notes are on the crystal's structure and ground state.", "r²SCAN puts Cu's and Ag's filled d levels too high, so such a compound's gap is typically 0.8 to 1.5 eV too narrow, and can close."], "values": {"mean_charges_e": {"Ag": 0.77, "Pd": 1.48, "Au": 1.16, "O": -0.85}, "charges_of_unlike_sites_e": {"O1": -0.82, "O2": -0.89}, "mean_basin_volumes_Å3": {"Ag": 19.9, "Pd": 11.1, "Au": 17.1, "O": 11.3}}, "structure": {"cell": {"a": 5.939, "b": 6.083, "c": 10.34}, "sites": [["Ag", "4e", 0, 0.25, 0.6511], ["Pd", "4a", 0, 0, 0], ["Au", "4c", 0.25, 0.25, 0.25], ["O", "8h", 0, 0.0372, 0.1953], ["O", "8i", 0.2188, 0.25, 0.9858]], "relaxed_in": "r²SCAN", "starting_structure": "a calculated one from the Alexandria database"}, "ground_state": {"method": "r²SCAN", "program": "our DFT code", "energy_above_hull_meV_per_atom": 100, "magnetic_order": "none"}, "run_times": {"this_property": ["Our DFT code, r²SCAN single point with Bader charges (14 atoms, 200 k-points): 24 s on 4 vCPUs (AMD EPYC)."]}}